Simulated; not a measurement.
{"formula": "RbScSiO4", "space_group": "P2_1/m", "property": "refractive index and optical absorption", "method": {"name": "r²SCAN by independent particles, moved to HSE06's gap, without excitons, local fields, phonons or spin–orbit coupling", "program": "dft", "known_error": "In our tests on 54 crystals with direct gaps over 1.2 eV, it missed the refractive index measured below the gap by 3% on average, while Abbe numbers were about a quarter too high, and absorption near the edge was often only half the measured."}, "notes": ["The onsets share the error of HSE06's gap. In our tests on 19 crystals other than halides to which it gave over 6 eV, HSE06 missed the measured gap, mostly an edge of absorption, by 0.65 eV on average, and was usually too narrow.", "The remaining notes are on the crystal's structure and ground state.", "The gap in r²SCAN is typically 20 to 30% too narrow, by our tests."], "structure": {"cell": {"a": 5.273, "b": 5.561, "c": 7.541, "beta": 109.46}, "sites": [["Rb", "2e", 0.1932, 0.25, 0.4375], ["Sc", "2e", 0.2965, 0.25, 0.968], ["Si", "2e", 0.7499, 0.25, 0.8518], ["O", "2e", 0.9336, 0.25, 0.7179], ["O", "2e", 0.9702, 0.25, 0.0613], ["O", "4f", 0.4614, 0.5253, 0.1666]], "relaxed_in": "r²SCAN", "starting_structure": "a calculated one from the Alexandria database"}, "values": {"refractive_index_at_long_wavelengths": 1.69, "electronic_permittivity": 2.86, "refractive_index_at_589_nm": 1.71, "refractive_index_at_589_nm_by_polarisation": {"along b": 1.69, "at 31° from c": 1.69, "at 12° from a": 1.75}, "birefringence_at_long_wavelengths": 0.058, "birefringence_at_589_nm": 0.06, "abbe_number": 51, "onset_of_direct_absorption_at_1_per_μm_eV": 6.22, "onset_above_band_gap_eV": 0.07, "onset_of_direct_absorption_at_10_per_μm_eV": 6.79, "direct_absorption_at_589_nm_per_μm": 0, "efficiency_of_an_ideal_solar_cell_0.5_μm_thick_by_direct_absorption_percent": 0.0}, "ground_state": {"method": "r²SCAN", "program": "dft", "energy_above_hull_meV_per_atom": 69, "magnetic_order": "none"}, "notes_on_the_results": {"notes": ["Every transition is moved up by 1.13 eV, which makes the least direct gap 6.19 eV, as in HSE06. The band gap in HSE06 is 6.16 eV, and without phonons nothing is absorbed between the two.", "The transition across r²SCAN's least direct gap, at Γ, is weak: its Kane energy 2|p|²/m is 0.40 eV, as a mean over polarisations. The first transition at that point whose mean Kane energy is 1 eV or more lies 1.50 eV higher.", "Some polarisation reaches 1 per μm at 6.19 eV, and at 6.62 eV all of them do, a spread of 0.44 eV. The first polarisation lies along b and the last at 9° from a, 90° apart.", "Up to 13 eV, the mean ε₂, smoothed by 0.1 eV, has peaks of 2.1 at 7.2 eV, 3.9 at 9.0 eV, 3.0 at 9.9 eV and 2.6 at 10.8 eV."]}, "run_times": {"this_property": ["HSE06 single point with band energies (14 atoms, 24 k-points, bands at 6 k-points): 17 s on 16 vCPUs (Intel Xeon).", "r²SCAN single point with independent-particle optics (14 atoms, 90 k-points, 45-point k-mesh for the optics, 103 bands, k·p interpolation between the k-points): 70 s on 4 vCPUs (Intel Xeon).", "r²SCAN single point with independent-particle optics (14 atoms, 90 k-points, 1 k-point for the optics, 38 empty bands): 44 s on 4 vCPUs (Intel Xeon).", "Together these used 12 vCPU-minutes."]}}